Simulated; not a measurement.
{"formula": "As2Te2Se", "space_group": "R-3m", "property": "large polarons", "method": {"name": "r²SCAN+rVV10, by Fröhlich's model and Feynman's solution of it, from the band masses, the Born charges and the vibrations at Γ, with the response to a field in r²SCAN", "program": "dft", "known_error": "In our tests on six simple semiconductors and halides, the electrons' coupling lay within 20% of the value that follows from measurements in five (listed by Devreese, arXiv:cond-mat/0004497) and was half of it in CuCl (whose measured phonon we took from memory), and holes, edges of d or f bands and compounds of Pb, Bi or Po weren't tested."}, "notes": ["Spin–orbit coupling is left out. Where the edge is made of the p, d or f levels of As or Te or Se, it can change a mass severalfold, and the other values change with the mass.", "Masses are in electron masses, at the polar phonons' energy from each band edge, and α is the Fröhlich coupling. The model leaves out short-range forces, which can trap a carrier whatever its α.", "Here k is in the reciprocal vectors of the cell that is given.", "The remaining notes are on the crystal's structure and ground state.", "Without spin–orbit coupling, a narrow gap in r²SCAN+rVV10 of a compound of Sb, Te, Hg or Tl can be too wide as well as too narrow.", "With spin–orbit coupling a gap in r²SCAN+rVV10 is usually too narrow, so it needn't be nearer the real one than the gap without."], "caution": "Some of these results are doubtful; see the notes after them.", "values": {"electron_frohlich_coupling": 0.221, "electron_polaron_binding_meV": 4.1, "electron_polaron_mass_m_e": 0.11, "hole_frohlich_coupling": 0.368, "hole_polaron_binding_meV": 7.1, "hole_polaron_mass_m_e": 0.29, "mean_longitudinal_polar_phonon_meV": 19}, "structure": {"cell": {"a": 3.954, "c": 29.546}, "sites": [["As", "6c", 0, 0, 0.3898], ["Te", "6c", 0, 0, 0.2221], ["Se", "3a", 0, 0, 0]], "relaxed_in": "r²SCAN+rVV10", "starting_structure": "a calculated one, made by putting other elements into a structure from the Materials Project or the Crystallography Open Database and relaxing it with the learned potential PET-OMat"}, "ground_state": {"method": "r²SCAN+rVV10", "program": "dft", "energy_above_hull_meV_per_atom": 1, "magnetic_order": "none"}, "notes_on_the_results": {"notes": ["ε∞ is 33.95 and ε₀ is 219, and 1/ε∞ − 1/ε₀, as a mean over directions, is 0.0243. The longitudinal polar modes that screen most lie between 14 and 25 meV.", "Electrons, at Γ: the conductivity mass is 0.10, and α uses ⟨√m⟩² = 0.11. Summed over the polar modes, α is 0.22, and with a mean phonon of 19 meV the length √(ħ/2mω) is 43.2 Å. The polaron is bound by 4.1 meV, and its mass is 0.11. By direction and band, the masses run from about 0.079 to 0.24 or more, so one mass stands for them only roughly. Another valley at a point near k = (0, 0.09, 1.02), 0.06 eV further from the gap, is left out.", "Holes, at a point near k = (0, 0.18, 1.4): the conductivity mass is 0.27, and α uses ⟨√m⟩² = 0.31. Summed over the polar modes, α is 0.37, and with a mean phonon of 19 meV the length √(ħ/2mω) is 25.2 Å. The polaron is bound by 7.1 meV, and its mass is 0.29. With the band's anisotropy, the coupling is taken to add to the polaron's mass as α = 0.44 would in a round band. By direction and band, the masses run from about 0.14 to 0.94 or more, so one mass stands for them only roughly.", "With so narrow a calculated gap, ε∞ and a light band's mass can be far off, and the polarons' values with them."]}, "run_times": {"this_property": ["r²SCAN+rVV10 finite-difference Γ-point phonons with their ground state, 2 runs (5 atoms): 91 s (392 k-points) and 2.1 min (1,250 k-points) on 16 vCPUs.", "r²SCAN DFPT permittivity and Born charges with their ground state (5 atoms, 392 k-points, 2,592-point k-mesh for the field's response in a reduced basis): 9.1 min on 16 vCPUs (AMD EPYC).", "r²SCAN+rVV10 single point with band energies, 8 runs (5 atoms, 200 k-points): from 7 s (bands at 23 k-points) to 15 s (bands at 197 k-points) on 4 vCPUs (AMD EPYC), summing to 68 s.", "Together these used 3.5 vCPU-hours."]}}